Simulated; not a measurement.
{"material": "amorphous Si₀.₆Ho₀.₄O₁.₈ on monolayer MoTe₂", "family": "amorphous insulators on monolayer channels", "design": {"channel": "MoTe2", "host": "Si", "guest": "Ho", "share": 0.4, "nitrogen": 0}, "what": "one periodic stack of amorphous Si₀.₆Ho₀.₄O₁.₈ and monolayer MoTe₂, with two interfaces", "formula": "Ho22Mo12H8O103Si33Te24", "method": "A stack is periodic, with one perfect trigonal prismatic sheet of 12 formula units between the two faces of a film of the insulator. The film was melted and quenched alone by the learned potential PET-MAD, with every mass set to 25 u, and four hydrogens on each face, which extra anions balance (two H₂O in an oxide). Restraints kept it within 21 Å, the anions apart, and each hydrogen on an anion near its face. That potential, with D3's dispersion, laid the sheet on the film and set the stack's height. Then r²SCAN+rVV10 relaxed its atoms for up to about eight steps at Γ, and r²SCAN at one other k-point lined up the sheet and the film's middle by the potentials at their atoms. The insulator's edges are medians over 6 cells of the glass alone, which PET-MAD quenched and r²SCAN relaxed. They are from PBE0 with 1/ε∞ of exact exchange, in one snapshot of PET-MAD's zero-point and 300 K vibrations. The sheet is cut from the 2H crystal, as r²SCAN+rVV10 relaxes that. Its edges are the free sheet's in HSE06, each moved as spin–orbit coupling moves r²SCAN's. The code is our DFT code, but for the crystal, the spin–orbit shifts and the glass's ε∞, which are VASP's.", "check_against_measurements": {"summary": "This method failed its check, against 20 barriers for holes by photoemission on MoS₂ and WS₂ of one or more layers. A change of insulator was 1.31 eV off (root mean square), where 0.5 was allowed and predicting no change gives 1.28. The values were 1.0 eV off, and the worst, one each of TiO₂ and ZnO, 2.5 eV. Three changes of channel on silica were 0.95 eV off, against 0.57. Six conduction edges by internal photoemission were from 0.4 eV too low to 1.4 eV too high. These figures are from before hydrogen was tethered to the anions in the melt. The channel's gap, which the barrier for electrons subtracts, is unchecked, as are the density, the permittivity and the bonds.", "properties": {}}, "known_limit": "Where our DFT code holds a lanthanide's 4f shell in the core, it uses pslibrary's PAW files with an added f projector. That projector was set by agreement with VASP, so a repeat in VASP isn't wholly independent.", "caveats": ["The barriers rest on the dipoles of the film's faces, which the potential and the assumed amount of hydrogen set, and the standard errors leave that out. The potential feels no long-range field, and nothing keeps a film unpolarised. So a stack's barriers are for the film's middle, between faces whose own can differ by 2 eV. An insulator that is grown on a sheet may meet it quite differently, and its screening of the sheet's gap isn't included.", "A stack has a gap if r²SCAN gives it over 0.3 eV at its one k-point. The others are averaged in, and the mean is unsound if they are the majority.", "The learned potential treated Ho as Y. DFT has Ho with its 4f shell in the core, so the edges leave out any 4f levels.", "By our own rule, a cell is partly crystallised if its cations' strongest Bragg peak is over half a perfect crystal's. Glassy ones have 0.15 to 0.4 of it, and some lie between.", "The hybrid's gaps of these glasses can miss those of real films by about 2 eV either way. Silica's is 9.9 eV against a measured 8.9 (Afanas'ev and Stesmans, 2000).", "The quick quench leaves defects in some films, such as molecules of water, or silicon with under four anions."], "against_photoemission": "This very pair wasn't compared. In the check's SiO₂ on multilayer MoTe₂, the insulator's conduction edge over the channel's valence edge is 0.28 eV below one group's measured value. This design may miss by another amount.", "this_stack": {"electron_barrier_ev": 1.54, "hole_barrier_ev": 4.801, "r2scan_gap_at_one_k_point_ev": 1.48}, "mean_of_all_stacks": {"electron_barrier_ev": 2.459, "hole_barrier_ev": 3.882, "percent_with_a_gap": 93.75}, "partly_crystallised": false, "strongest_bragg_peak_of_the_cations": 0.143, "closest_pair_across_without_hydrogen": {"atoms": "Te–O", "angstrom": 2.94}, "hydrogens_on_no_anion": 0, "oxygens_with_two_or_more_hydrogens": 1, "silicons_with_under_four_anions": 0, "quench_ps": 13.8, "structure_from_learned_potential": {"lattice_angstrom": [[12.271, 0.0, 0.0], [-6.135, 10.627, 0.0], [0.0, 0.0, 26.24]], "sites_fractional": [["Mo", 0.2021, 0.7154, 0.0613], ["Te", 0.8694, 0.3806, 0.99], ["Te", 0.8674, 0.381, 0.1277], ["Mo", 0.371, 0.0485, 0.0605], ["Te", 0.0373, 0.7128, 0.9914], ["Te", 0.0328, 0.7146, 0.1281], ["Mo", 0.2023, 0.2164, 0.0602], ["Te", 0.8687, 0.8805, 0.9898], ["Te", 0.8694, 0.881, 0.126], ["Mo", 0.3686, 0.5473, 0.06], ["Te", 0.036, 0.2148, 0.9906], ["Te", 0.0344, 0.2133, 0.1286], ["Mo", 0.5362, 0.8811, 0.0594], ["Te", 0.2006, 0.5488, 0.9933], ["Te", 0.2008, 0.5463, 0.1286], ["Mo", 0.533, 0.3789, 0.0591], ["Te", 0.2073, 0.0525, 0.9926], ["Te", 0.2019, 0.0479, 0.1278], ["Mo", 0.7013, 0.7141, 0.0584], ["Te", 0.3668, 0.3812, 0.9912], ["Te", 0.3692, 0.3808, 0.1285], ["Mo", 0.8695, 0.048, 0.0589], ["Te", 0.5335, 0.7131, 0.9903], ["Te", 0.536, 0.715, 0.1274], ["Mo", 0.7025, 0.2147, 0.0587], ["Te", 0.3682, 0.8794, 0.9921], ["Te", 0.3704, 0.8819, 0.1287], ["Mo", 0.8682, 0.5468, 0.0587], ["Te", 0.5342, 0.2131, 0.9902], ["Te", 0.537, 0.2154, 0.1282], ["Mo", 0.0363, 0.8815, 0.0586], ["Te", 0.6993, 0.5454, 0.9906], ["Te", 0.7012, 0.5464, 0.1262], ["Mo", 0.034, 0.3797, 0.0599], ["Te", 0.7023, 0.0466, 0.9905], ["Te", 0.7031, 0.0488, 0.1275], ["O", 0.9511, 0.0482, 0.8297], ["O", 0.2003, 0.1281, 0.7208], ["Si", 0.1138, 0.8412, 0.5918], ["O", 0.2302, 0.2243, 0.6158], ["O", 0.9634, 0.4006, 0.2794], ["O", 0.7052, 0.4395, 0.3343], ["Si", 0.9867, 0.5675, 0.7823], ["Si", 0.5467, 0.2028, 0.7781], ["O", 0.9997, 0.6373, 0.3306], ["O", 0.5226, 0.2984, 0.6298], ["Si", 0.5859, 0.3688, 0.2948], ["Si", 0.7438, 0.2157, 0.71], ["Ho", 0.7369, 0.9866, 0.857], ["O", 0.3319, 0.6624, 0.8832], ["O", 0.4033, 0.7922, 0.799], ["Si", 0.2625, 0.5248, 0.5764], ["Ho", 0.7331, 0.945, 0.4877], ["O", 0.7602, 0.2781, 0.4906], ["O", 0.1605, 0.9446, 0.4265], ["O", 0.7035, 0.1079, 0.3126], ["O", 0.3023, 0.8638, 0.864], ["O", 0.4327, 0.0872, 0.8065], ["O", 0.9837, 0.3368, 0.3725], ["O", 0.5839, 0.1143, 0.6119], ["Si", 0.4017, 0.8095, 0.8611], ["O", 0.1243, 0.5899, 0.7644], ["Si", 0.6789, 0.6933, 0.8026], ["O", 0.7692, 0.551, 0.658], ["O", 0.8388, 0.2669, 0.7584], ["O", 0.6732, 0.2491, 0.3979], ["O", 0.933, 0.4782, 0.5341], ["Ho", 0.2877, 0.0558, 0.8611], ["O", 0.0981, 0.6424, 0.4214], ["Si", 0.2815, 0.3015, 0.5638], ["Si", 0.6908, 0.1755, 0.446], ["Si", 0.8455, 0.4835, 0.6757], ["O", 0.7345, 0.863, 0.2962], ["O", 0.749, 0.8062, 0.8441], ["O", 0.0242, 0.7051, 0.8036], ["O", 0.3465, 0.0572, 0.3575], ["O", 0.1838, 0.9017, 0.7098], ["Si", 0.0482, 0.2435, 0.3679], ["O", 0.8702, 0.7053, 0.4962], ["Si", 0.1338, 0.9878, 0.7393], ["Ho", 0.2382, 0.8118, 0.7811], ["Si", 0.7781, 0.0032, 0.6508], ["O", 0.2117, 0.1917, 0.5189], ["Si", 0.4754, 0.9357, 0.4369], ["O", 0.9468, 0.0994, 0.3644], ["O", 0.303, 0.4912, 0.6302], ["Si", 0.0675, 0.4185, 0.3191], ["O", 0.4829, 0.8366, 0.478], ["O", 0.8817, 0.9153, 0.5255], ["O", 0.7765, 0.9032, 0.6914], ["O", 0.5574, 0.6762, 0.7738], ["Ho", 0.7401, 0.9817, 0.3557], ["O", 0.7707, 0.7101, 0.5896], ["O", 0.1691, 0.2707, 0.4045], ["Ho", 0.3698, 0.2592, 0.6871], ["Ho", 0.6148, 0.494, 0.596], ["O", 0.5998, 0.1522, 0.73], ["O", 0.0857, 0.9263, 0.8903], ["O", 0.1292, 0.3256, 0.3153], ["O", 0.6303, 0.5592, 0.8376], ["O", 0.377, 0.8789, 0.7068], ["O", 0.3326, 0.9139, 0.4382], ["O", 0.6625, 0.7208, 0.5048], ["Ho", 0.95, 0.8464, 0.8254], ["O", 0.1632, 0.9624, 0.7972], ["Si", 0.807, 0.8017, 0.2708], ["O", 0.4256, 0.3947, 0.5487], ["O", 0.5235, 0.9361, 0.3806], ["O", 0.1553, 0.8997, 0.2358], ["Si", 0.0875, 0.9527, 0.2737], ["Si", 0.5874, 0.9947, 0.5873], ["Ho", 0.1053, 0.7665, 0.4787], ["O", 0.4361, 0.5119, 0.882], ["O", 0.5884, 0.4441, 0.2442], ["O", 0.2804, 0.4719, 0.8126], ["O", 0.4155, 0.1289, 0.5546], ["Ho", 0.8327, 0.7583, 0.6824], ["O", 0.8257, 0.7048, 0.3084], ["O", 0.7881, 0.7052, 0.7642], ["Ho", 0.2756, 0.1965, 0.3508], ["O", 0.6878, 0.0337, 0.5432], ["O", 0.8983, 0.0537, 0.6148], ["O", 0.3931, 0.9279, 0.2505], ["O", 0.4967, 0.297, 0.7568], ["O", 0.3587, 0.4242, 0.7162], ["Si", 0.0207, 0.5586, 0.5815], ["O", 0.1441, 0.5453, 0.5824], ["Si", 0.1255, 0.659, 0.3619], ["Ho", 0.5022, 0.043, 0.3105], ["O", 0.5453, 0.076, 0.464], ["O", 0.8607, 0.6622, 0.8809], ["O", 0.7193, 0.7027, 0.2256], ["Si", 0.82, 0.6288, 0.4426], ["O", 0.7691, 0.3314, 0.6733], ["O", 0.0241, 0.8769, 0.6249], ["O", 0.6955, 0.4365, 0.5353], ["O", 0.6763, 0.5916, 0.4283], ["O", 0.9475, 0.9044, 0.2495], ["O", 0.1858, 0.4091, 0.8999], ["O", 0.9654, 0.5226, 0.6379], ["O", 0.2833, 0.2326, 0.8427], ["O", 0.3809, 0.6433, 0.7038], ["Ho", 0.4282, 0.4115, 0.8063], ["O", 0.6706, 0.2797, 0.8156], ["O", 0.9179, 0.7228, 0.402], ["Si", 0.4136, 0.5472, 0.6761], ["Si", 0.4798, 0.1587, 0.609], ["O", 0.3943, 0.2645, 0.4362], ["O", 0.8979, 0.5327, 0.7321], ["O", 0.8333, 0.2074, 0.8549], ["O", 0.7574, 0.0927, 0.4346], ["Ho", 0.3121, 0.0909, 0.4884], ["Ho", 0.9067, 0.0755, 0.7525], ["Ho", 0.3145, 0.3811, 0.4626], ["Ho", 0.7878, 0.306, 0.3216], ["Si", 0.8004, 0.7635, 0.5336], ["Ho", 0.0488, 0.0436, 0.5796], ["O", 0.1478, 0.9313, 0.5411], ["O", 0.4686, 0.3388, 0.3341], ["Si", 0.7977, 0.4192, 0.5058], ["Si", 0.3028, 0.9264, 0.6727], ["O", 0.2311, 0.8088, 0.3526], ["O", 0.0698, 0.2714, 0.7658], ["O", 0.546, 0.579, 0.6534], ["O", 0.5875, 0.2404, 0.2819], ["O", 0.7069, 0.9803, 0.7785], ["Si", 0.3839, 0.7774, 0.5284], ["Si", 0.605, 0.6746, 0.4451], ["O", 0.7924, 0.1256, 0.6837], ["Ho", 0.1103, 0.2479, 0.845], ["Si", 0.948, 0.7333, 0.3404], ["O", 0.4489, 0.8838, 0.572], ["O", 0.0401, 0.6981, 0.5678], ["O", 0.3755, 0.6457, 0.5473], ["Si", 0.3107, 0.5213, 0.8735], ["O", 0.375, 0.0755, 0.6555], ["O", 0.2311, 0.8475, 0.622], ["Si", 0.2554, 0.9286, 0.3877], ["O", 0.1718, 0.0985, 0.2869], ["O", 0.9822, 0.9237, 0.7364], ["Ho", 0.5332, 0.8284, 0.7379], ["Ho", 0.1944, 0.4646, 0.7422], ["O", 0.9143, 0.4515, 0.8234], ["O", 0.5408, 0.895, 0.8832], ["O", 0.6687, 0.8106, 0.4181], ["Ho", 0.5913, 0.3746, 0.4051], ["O", 0.2494, 0.7542, 0.5154], ["Si", 0.8133, 0.2983, 0.8173], ["O", 0.1662, 0.5637, 0.3357], ["O", 0.6318, 0.9329, 0.6325], ["O", 0.8119, 0.4931, 0.449], ["O", 0.2204, 0.3942, 0.5434], ["O", 0.4613, 0.5678, 0.4422], ["O", 0.0568, 0.8773, 0.3294], ["H", 0.6363, 0.5359, 0.2434], ["H", 0.657, 0.7208, 0.2121], ["H", 0.2417, 0.9181, 0.2428], ["H", 0.3621, 0.8405, 0.2436], ["H", 0.9023, 0.616, 0.8712], ["H", 0.0702, 0.8666, 0.9171], ["H", 0.5714, 0.561, 0.8651], ["H", 0.7723, 0.6082, 0.871]]}, "structure_after_r2scan": {"lattice_angstrom": [[12.271, 0.0, 0.0], [-6.135, 10.627, 0.0], [0.0, 0.0, 26.24]], "sites_fractional": [["Mo", 0.2274, 0.7086, 0.0584], ["Te", 0.8961, 0.3637, 0.9849], ["Te", 0.8943, 0.363, 0.1274], ["Mo", 0.4114, 0.0313, 0.0576], ["Te", 0.0636, 0.696, 0.9858], ["Te", 0.0595, 0.6973, 0.1279], ["Mo", 0.2278, 0.2096, 0.0565], ["Te", 0.8916, 0.8615, 0.9867], ["Te", 0.8963, 0.8624, 0.1262], ["Mo", 0.4058, 0.5286, 0.0569], ["Te", 0.0605, 0.1949, 0.9851], ["Te", 0.0606, 0.1948, 0.128], ["Mo", 0.552, 0.852, 0.0562], ["Te", 0.2265, 0.5305, 0.9958], ["Te", 0.2259, 0.5273, 0.121], ["Mo", 0.5474, 0.3482, 0.0573], ["Te", 0.2366, 0.0349, 0.9943], ["Te", 0.2304, 0.0316, 0.1199], ["Mo", 0.7273, 0.7049, 0.0566], ["Te", 0.3942, 0.3628, 0.9858], ["Te", 0.3935, 0.362, 0.1281], ["Mo", 0.9069, 0.0298, 0.0566], ["Te", 0.5611, 0.6953, 0.9856], ["Te", 0.5608, 0.6958, 0.126], ["Mo", 0.7286, 0.2096, 0.0559], ["Te", 0.3942, 0.8615, 0.9876], ["Te", 0.3975, 0.8625, 0.1273], ["Mo", 0.9069, 0.5295, 0.0564], ["Te", 0.5614, 0.1961, 0.9852], ["Te", 0.564, 0.1971, 0.1286], ["Mo", 0.0521, 0.8527, 0.0556], ["Te", 0.7252, 0.5253, 0.9932], ["Te", 0.7277, 0.5273, 0.1207], ["Mo", 0.0476, 0.3486, 0.0567], ["Te", 0.7294, 0.0303, 0.9924], ["Te", 0.7296, 0.0314, 0.1202], ["O", 0.9451, 0.0482, 0.8281], ["O", 0.1939, 0.1274, 0.7189], ["Si", 0.1101, 0.845, 0.5915], ["O", 0.2249, 0.2261, 0.6163], ["O", 0.9505, 0.4034, 0.2832], ["O", 0.7, 0.4476, 0.3385], ["Si", 0.9811, 0.5686, 0.7824], ["Si", 0.5397, 0.204, 0.7764], ["O", 0.992, 0.6451, 0.3326], ["O", 0.5167, 0.3013, 0.6306], ["Si", 0.5816, 0.3797, 0.2981], ["Si", 0.7387, 0.2176, 0.709], ["Ho", 0.7313, 0.9883, 0.8561], ["O", 0.3239, 0.6617, 0.8807], ["O", 0.3934, 0.79, 0.7967], ["Si", 0.2605, 0.5279, 0.5767], ["Ho", 0.7322, 0.9497, 0.487], ["O", 0.7515, 0.2808, 0.4936], ["O", 0.154, 0.9487, 0.4294], ["O", 0.6945, 0.115, 0.3153], ["O", 0.2972, 0.8655, 0.8614], ["O", 0.4248, 0.0871, 0.8039], ["O", 0.9767, 0.3417, 0.3759], ["O", 0.5782, 0.117, 0.6105], ["Si", 0.3949, 0.809, 0.859], ["O", 0.1191, 0.5903, 0.765], ["Si", 0.6724, 0.6944, 0.8012], ["O", 0.7636, 0.5524, 0.658], ["O", 0.833, 0.2685, 0.7574], ["O", 0.6657, 0.2552, 0.4011], ["O", 0.932, 0.4812, 0.5343], ["Ho", 0.2818, 0.0566, 0.8599], ["O", 0.0924, 0.6466, 0.4225], ["Si", 0.2777, 0.3045, 0.5647], ["Si", 0.6818, 0.179, 0.4487], ["Si", 0.8411, 0.4858, 0.6755], ["O", 0.7225, 0.8693, 0.2987], ["O", 0.7444, 0.8092, 0.8417], ["O", 0.0189, 0.7075, 0.8023], ["O", 0.34, 0.0642, 0.3605], ["O", 0.1778, 0.9015, 0.7093], ["Si", 0.0397, 0.247, 0.3703], ["O", 0.8639, 0.7079, 0.4996], ["Si", 0.1275, 0.9878, 0.7385], ["Ho", 0.2305, 0.8126, 0.7806], ["Si", 0.7727, 0.0042, 0.6509], ["O", 0.2077, 0.1953, 0.5194], ["Si", 0.4674, 0.9397, 0.4381], ["O", 0.9347, 0.1034, 0.3686], ["O", 0.3043, 0.4934, 0.6291], ["Si", 0.0569, 0.4218, 0.3217], ["O", 0.4768, 0.8399, 0.4781], ["O", 0.8777, 0.92, 0.5273], ["O", 0.7695, 0.9033, 0.6912], ["O", 0.5531, 0.6805, 0.7715], ["Ho", 0.7291, 0.9879, 0.3572], ["O", 0.7621, 0.7141, 0.5918], ["O", 0.1633, 0.2749, 0.4058], ["Ho", 0.3636, 0.2615, 0.6875], ["Ho", 0.6098, 0.4972, 0.5986], ["O", 0.5939, 0.1556, 0.728], ["O", 0.0836, 0.932, 0.8868], ["O", 0.1175, 0.3283, 0.3174], ["O", 0.6217, 0.5602, 0.8358], ["O", 0.373, 0.8808, 0.7061], ["O", 0.3242, 0.9165, 0.4394], ["O", 0.6588, 0.7278, 0.5057], ["Ho", 0.9445, 0.8481, 0.8245], ["O", 0.1575, 0.9632, 0.7962], ["Si", 0.7992, 0.8101, 0.2749], ["O", 0.4221, 0.3977, 0.55], ["O", 0.5168, 0.9439, 0.3817], ["O", 0.1452, 0.9075, 0.2402], ["Si", 0.0808, 0.9619, 0.2783], ["Si", 0.5824, 0.997, 0.5868], ["Ho", 0.1021, 0.7719, 0.4792], ["O", 0.4276, 0.5108, 0.8794], ["O", 0.5829, 0.4549, 0.2482], ["O", 0.2747, 0.4715, 0.8103], ["O", 0.4081, 0.1335, 0.5553], ["Ho", 0.8248, 0.7592, 0.6834], ["O", 0.8181, 0.7171, 0.3151], ["O", 0.7814, 0.7048, 0.7629], ["Ho", 0.2733, 0.2053, 0.3545], ["O", 0.682, 0.0334, 0.5423], ["O", 0.8955, 0.0556, 0.616], ["O", 0.3846, 0.9459, 0.2533], ["O", 0.4893, 0.2984, 0.7555], ["O", 0.352, 0.4246, 0.7165], ["Si", 0.0191, 0.5631, 0.5817], ["O", 0.1418, 0.5481, 0.5839], ["Si", 0.1186, 0.6646, 0.3627], ["Ho", 0.4954, 0.053, 0.3125], ["O", 0.5359, 0.0793, 0.466], ["O", 0.8556, 0.6708, 0.8796], ["O", 0.7197, 0.708, 0.2299], ["Si", 0.8155, 0.6331, 0.4457], ["O", 0.7669, 0.3338, 0.6717], ["O", 0.0197, 0.8801, 0.6244], ["O", 0.695, 0.4437, 0.5387], ["O", 0.6727, 0.5966, 0.4303], ["O", 0.9401, 0.9161, 0.2563], ["O", 0.1756, 0.4057, 0.8959], ["O", 0.9624, 0.5291, 0.6379], ["O", 0.2784, 0.2329, 0.8395], ["O", 0.3724, 0.6436, 0.7038], ["Ho", 0.4205, 0.4123, 0.8052], ["O", 0.6635, 0.2812, 0.8137], ["O", 0.9158, 0.7293, 0.4063], ["Si", 0.4095, 0.5496, 0.6773], ["Si", 0.4741, 0.1617, 0.6095], ["O", 0.3883, 0.2703, 0.4382], ["O", 0.8933, 0.5338, 0.7318], ["O", 0.8225, 0.2044, 0.853], ["O", 0.7481, 0.0965, 0.4362], ["Ho", 0.3059, 0.0954, 0.4891], ["Ho", 0.8998, 0.0755, 0.7525], ["Ho", 0.3078, 0.3844, 0.4642], ["Ho", 0.777, 0.3115, 0.3245], ["Si", 0.7947, 0.7683, 0.536], ["Ho", 0.0452, 0.0464, 0.5808], ["O", 0.1449, 0.9356, 0.5409], ["O", 0.4643, 0.3469, 0.3381], ["Si", 0.7943, 0.4238, 0.5082], ["Si", 0.2982, 0.9285, 0.6727], ["O", 0.2246, 0.8143, 0.3541], ["O", 0.0625, 0.2707, 0.765], ["O", 0.5437, 0.5823, 0.6562], ["O", 0.5827, 0.2504, 0.2862], ["O", 0.7012, 0.9826, 0.7774], ["Si", 0.3784, 0.7795, 0.5283], ["Si", 0.5998, 0.6788, 0.4463], ["O", 0.7867, 0.1274, 0.6828], ["Ho", 0.1062, 0.2457, 0.8433], ["Si", 0.9425, 0.7424, 0.3442], ["O", 0.4433, 0.886, 0.5719], ["O", 0.0376, 0.7021, 0.5671], ["O", 0.3718, 0.6483, 0.5468], ["Si", 0.3018, 0.5204, 0.8718], ["O", 0.3696, 0.078, 0.6559], ["O", 0.2273, 0.8508, 0.6215], ["Si", 0.247, 0.9334, 0.389], ["O", 0.1651, 0.1073, 0.2927], ["O", 0.9756, 0.9237, 0.7358], ["Ho", 0.5255, 0.8297, 0.738], ["Ho", 0.1863, 0.464, 0.7423], ["O", 0.9069, 0.4518, 0.8229], ["O", 0.5362, 0.8944, 0.8787], ["O", 0.6611, 0.8144, 0.419], ["Ho", 0.5863, 0.381, 0.4079], ["O", 0.243, 0.7539, 0.5153], ["Si", 0.8058, 0.2988, 0.8163], ["O", 0.1567, 0.5677, 0.3368], ["O", 0.627, 0.9353, 0.6318], ["O", 0.8061, 0.4966, 0.4514], ["O", 0.2164, 0.3971, 0.5435], ["O", 0.4568, 0.569, 0.4442], ["O", 0.0531, 0.8862, 0.3343], ["H", 0.6363, 0.5462, 0.2444], ["H", 0.6615, 0.7237, 0.2107], ["H", 0.2321, 0.9253, 0.2458], ["H", 0.3881, 0.9021, 0.2233], ["H", 0.8996, 0.6244, 0.8757], ["H", 0.0617, 0.8905, 0.9193], ["H", 0.562, 0.5604, 0.8636], ["H", 0.7673, 0.6116, 0.8714]]}, "definitions": "The barrier for holes is the channel's valence edge less the insulator's, and that for electrons is the insulator's conduction edge less the channel's. By our own rule, the glass's valence edge passes over one filled level for every 20 anions, which in oxides usually puts it 0.2 to 0.7 eV under the highest, and with nitrogen can put it further. Its conduction edge passes over up to as many empty levels that are spread over fewer than ten atoms.", "run_times": ["r²SCAN and HSE06 on the channel in our DFT code, 2 runs (3 to 12 atoms): 17 to 235 s each on 16 vCPUs (AMD EPYC, Intel Xeon).", "melt, quench and vibrations of the glass with PET-MAD, 6 runs (112 atoms): 2,403 to 2,603 s each on 4 vCPUs (AMD EPYC).", "r²SCAN relaxation of the glass in our DFT code, 6 runs (112 atoms): 119 to 552 s each on 16 vCPUs (AMD EPYC, Intel Xeon).", "levels of the glass in our DFT code, once with HSE06 and twice with dielectric-dependent PBE0, 6 runs (112 atoms): 223 to 451 s each on 16 vCPUs (AMD EPYC, Intel Xeon).", "melt and quench of the film with PET-MAD, 16 runs (166 atoms): 2,408 to 3,387 s each on 4 vCPUs (AMD EPYC).", "relaxation of the sheet on the film with PET-MAD and D3, 16 runs (202 atoms): 438 to 1,472 s each on 4 vCPUs (AMD EPYC).", "r²SCAN+rVV10 relaxation of the stack in our DFT code, 16 runs (202 atoms): 120 to 511 s each on 16 vCPUs (AMD EPYC, Intel Xeon)."]}